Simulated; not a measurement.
{"step": "cyclo[BBB]* → BBB*", "face": "Ir(211)", "about": "Part of a survey of atoms and small clusters of C, B, Si and P, some with N or O, which a precursor or co-reactant might leave in the thermal atomic layer deposition of Ir on itself. The slab was cut from the crystal at rev-vdW-DF2's lattice (a = 3.859 Å), and is 8.5 Å thick, with its lowest 50% of atoms held. It has (111) terraces three atoms wide, between (100) steps. In rev-vdW-DF2's tests of this slab with Cl, CO and an adatom, a finer k-mesh than the energies' moved an energy of adsorption by up to 0.008 eV (0.4%), a wider cell (where the site was the same) by 0.009 eV (0.5%), and more held layers by 0.02 eV (1.2%), where the percentages are of those energies' mean size.", "method": "Plane-wave PAW DFT in our DFT code. rev-vdW-DF2 made the structures and vibrations, from starts that learned potentials proposed, and r²SCAN+rVV10, optB88-vdW and RPBE are single points on those structures. optB88-vdW is close kin to rev-vdW-DF2, so their agreement shows little, and RPBE has no dispersion, so it binds large fragments too weakly. A star marks what is adsorbed. Each fragment is alone in its cell on a clean face, where a film that grows is crowded and rough. Energies are electronic, with no zero-point energy unless they say so. The slab is Ir72, with its lowest 36 atoms held, in a cell of 1.09 nm² by 22.5 Å, with a dipole correction. Its k-mesh is 2×2 shifted for structures and 3×3 shifted for energies, which are extrapolated from a Gaussian smearing of 0.2 eV. Each energy had a search for lower electronic states. rev-vdW-DF2's also tested for a magnet, and the other methods have spin only where it found one. Wavenumbers are with the slab held still, so by the reduced mass the stretch of a bond to one of its atoms is too low, by up to about half where that atom is much the lighter. Reactants and products are each at their lowest found, and apart, from runs that aren't among those timed here. Atoms count as bonded within 1.22 times the sum of their covalent radii plus 0.1 Å, and hollows of different stacking aren't told apart.", "search": "The learned potential PET-MAD began 18 scans and 40 guesses with the bonds half made, and refined the lowest, which it also tried at 24 other places. Another learned potential climbed from 32 copies of the lowest tops. DFT tried 4 of the lowest paths, and a lower one may exist. Moves between sites and conformers are taken to be faster than the step. One calculator jumped between all these structures, which is the likely cause of any warning on its trajectory's energy.", "known_errors": ["Against 15 barriers of small molecules on Ru, Rh, Ir and NiAl, derived from measurements (three are those of functionals that match molecular beams, one of them RPBE), the mean absolute error was 0.41 eV (46% of the mean size) in rev-vdW-DF2, 0.50 (55%) in r²SCAN+rVV10, 0.35 (39%) in optB88-vdW and 0.16 (18%) in RPBE. On average rev-vdW-DF2 put the 7 from the gas 0.56 eV (77%) too low, the 5 splittings on the surface 0.29 eV (31%) too low and the 3 recombinations 0.28 eV (22%) too high. In rev-vdW-DF2, 29 differences between them of over 0.2 eV (0.87 on average) were 58% off, and 86% had the right sign. So rev-vdW-DF2 missed our pass mark (0.2 eV and 25%, with differences under 50% off and 85% right in sign). RPBE met it. Trends between faces are barely tested. No measured case had a halogen, a precursor or a large ligand, or was on Mo or a silicide.", "No measured case had B, Si, P, a bare cluster or a C–C scission, and the error in an energy of formation grows with each atom.", "A random 162 steps were searched again on PET-MAD alone, about three times as hard and from another seed. In rev-vdW-DF2 its top was over 0.1 eV lower (about 14% of a typical barrier) in 24, and that much higher in 11. Only 10 of the lower ones were converged saddles that lead to the products, and those were at most 0.5 eV lower.", "As a test of the program alone, VASP made r²SCAN+rVV10 single points on the same structures for 1099 steps of smaller fragments without spin. Its barriers differed from our DFT code's by a mean 0.004 eV (0.6% of their mean size), and by at most 0.03."], "outcome": "On the lowest proposed path DFT found no saddle, and its start relaxed straight to the products. The top is no stationary point: DFT relaxed it with its reacting coordinates held where PET-MAD's path was highest, and with springs on any other bond within the adsorbate that was about to part.", "top_above_the_reactants_eV": {"rev-vdW-DF2": -0.04, "r²SCAN+rVV10": -0.08, "optB88-vdW": -0.08, "RPBE": -0.01, "range": "0.07 eV, of values near zero (0.04 eV without RPBE)"}, "reaction_energy_eV": {"rev-vdW-DF2": -0.7, "r²SCAN+rVV10": -0.78, "optB88-vdW": -0.73, "RPBE": -0.67, "range": "0.11 eV, 15% of their mean size (0.08 eV without RPBE)", "signs": "agree"}, "rates": {"about": "By transition-state theory, at kT/h over the highest in free energy of the top and the two sides, with no tunnelling, diffusion or count of equivalent paths. Where two fragments meet, a constant is per site, and is to be multiplied by both coverages. The adsorbate's atoms vibrate harmonically on a rigid slab, with imaginary modes and those under 50 cm⁻¹ raised to that, which understates the entropy of what is loosely bound.", "°C": [200, 300, 400], "forward": {"rev-vdW-DF2_zero_point_change_to_the_top_eV": 0.01, "rev-vdW-DF2_prefactor_over_the_top_at_300_°C_per_s": "4.0e+12", "log10_rate_constant_per_s": {"rev-vdW-DF2": [12.9, 12.9, 12.8], "r²SCAN+rVV10": [13.0, 13.1, 13.1], "optB88-vdW": [13.0, 13.1, 13.1], "RPBE": [12.6, 12.6, 12.6], "range": [0.4, 0.5, 0.5], "range_without_RPBE": [0.1, 0.2, 0.3]}}, "backward": {"rev-vdW-DF2_zero_point_change_to_the_top_eV": -0.01, "rev-vdW-DF2_prefactor_over_the_top_at_300_°C_per_s": "4.3e+12", "log10_rate_constant_per_s": {"rev-vdW-DF2": [5.6, 6.9, 7.7], "r²SCAN+rVV10": [4.9, 6.4, 7.4], "optB88-vdW": [5.5, 6.9, 7.9], "RPBE": [5.7, 6.9, 7.8], "range": [0.8, 0.5, 0.5], "range_without_RPBE": [0.7, 0.5, 0.5]}}}, "in_rev-vdW-DF2": {"apart": {"cyclo[BBB]*": "B to 3 Ir (×2); B to 4 Ir", "BBB*": "B to 4 Ir (×2); B to 2 Ir"}, "along_the_path": {"top": {"eV_against_the_top_on_the_structures_mesh": 0.0, "parting_B1–B2_Å": 1.96, "bonded": "B to 3 Ir (×3)"}, "after": {"eV_against_the_top_on_the_structures_mesh": -0.24, "parting_B1–B2_Å": 2.88, "bonded": "B to 3 Ir (×3)"}}, "at_the_top": {"bonds_to_the_slab_Å": {"B1–Ir(s)": [2.1, 2.12, 2.12], "B2–Ir(s)": [1.98, 2.36, 2.48], "B3–Ir(s)": [2.05, 2.1, 2.59]}, "own_bonds_Å": {"B1–B2": 1.96, "B1–B3": 1.77, "B2–B3": 1.64}, "bader_charge_e": 0.46, "bader_charges_e": {"B1": 0.25, "B2": 0.09, "B3": 0.12}, "work_function_eV": {"clean": 5.53, "with_it": 5.49}, "d_band_centre_of_the_bonded_atoms_when_clean_eV": -2.13, "largest_move_of_a_slab_atom_Å": 0.18, "wavenumbers_cm-1": "113 246 353 408 448 511 589 701 987", "structure_Å": "B1 0.00 0.00 0.41; B2 -0.55 -1.86 0.70; B3 1.01 -1.46 0.38; Ir(s) -0.76 -0.80 -1.40; Ir(s) 1.86 0.13 -0.59; Ir(s) -0.39 1.82 -0.56; Ir(s) -2.27 -2.60 0.03; Ir(s) -0.07 -4.22 0.06; Ir(s) 1.46 -2.52 -1.37"}}, "notes": ["Another path has a saddle in rev-vdW-DF2, at +0.21 eV from this top.", "In rev-vdW-DF2, r²SCAN+rVV10, optB88-vdW the top lies below the reactants or the products, so the barrier is only the rise to the higher of those."], "run_times": ["a search for a fragment's poses with the learned potential PET-MAD (75 atoms): 324 s on 16 vCPUs (AMD EPYC).", "a search for a step's saddles with the learned potential PET-MAD (75 atoms): 535 s on 16 vCPUs (Intel Xeon).", "rev-vdW-DF2 search for a saddle and its ends in our DFT code, with the learned potential PET-MAD choosing the steps, 2 runs (75 atoms): 258 to 3,014 s each on 16 vCPUs (AMD EPYC, Intel Xeon).", "rev-vdW-DF2 relaxation of a slab in our DFT code (72 atoms): 37 s on 16 vCPUs (AMD EPYC).", "rev-vdW-DF2 single point on a slab in our DFT code, with a search for lower electronic states, 3 runs (72 to 75 atoms): 26 to 1,254 s each on 16 vCPUs (AMD EPYC, Intel Xeon).", "r²SCAN+rVV10 single point on a slab in our DFT code, with a search for lower electronic states, 2 runs (72 to 75 atoms): 165 to 239 s each on 16 vCPUs (AMD EPYC, Intel Xeon).", "optB88-vdW single point on a slab in our DFT code, with a search for lower electronic states, 2 runs (72 to 75 atoms): 40 to 46 s each on 16 vCPUs (AMD EPYC).", "RPBE single point on a slab in our DFT code, with a search for lower electronic states, 2 runs (72 to 75 atoms): 38 to 47 s each on 16 vCPUs (AMD EPYC).", "searches for saddles and their ends with a learned potential, and not DFT (75 atoms): 29 s on one shared H100.", "rev-vdW-DF2 force constants of an adsorbate by finite differences in our DFT code (75 atoms): 242 s on 16 vCPUs (AMD EPYC)."]}